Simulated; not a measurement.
{"formula": "LaPdPtZn", "space_group": "R3m", "property": "plasma frequency and Fermi velocity", "method": {"name": "r²SCAN", "program": "The DFT code and BoltzTraP2 26.3.1", "known_error": "In our tests on 28 metals, its plasma frequencies missed the measured ones by 13% in the median and were mostly too high, most of all in the magnets Fe and FeSn, at 1.7 and 2.6 times the measured."}, "notes": ["BoltzTraP2 interpolated the bands from 638 irreducible k-points. The sums over the Fermi surface are at 300 K, without spin–orbit coupling. The plasma frequency is Drude's, unscreened. All electrons are taken to have one mean free path λ, which isn't calculated. Correlations that make electrons heavier are left out."], "structure": {"cell": {"a": 4.383, "c": 14.827}, "sites": [["La", "3a", 0, 0, 0], ["Pd", "3a", 0, 0, 0.208], ["Pt", "3a", 0, 0, 0.7879], ["Zn", "3a", 0, 0, 0.4945]], "relaxed_in": "r²SCAN", "starting_structure": "a calculated one from the Alexandria database"}, "values": {"plasma_frequency_eV": 4.36, "rms_fermi_velocity_1e5_m_per_s": 6.51, "resistivity_times_mean_free_path_1e-16_ohm_m2": 17.7, "lowest_plasma_frequency_eV": 3.25, "highest_plasma_frequency_eV": 4.82, "resistivity_times_mean_free_path_along_best_axis_1e-16_ohm_m2": 15.2, "resistivity_times_mean_free_path_along_worst_axis_1e-16_ohm_m2": 26.8}, "ground_state": {"method": "r²SCAN", "program": "dft", "energy_above_hull_meV_per_atom": 30, "magnetic_order": "none"}, "notes_on_the_results": {"notes": ["The plasma frequency is 4.82 eV in the ab plane and 3.25 along c, with a root mean square of 4.36. On their own k-mesh, these sums have 0.35 states per eV and atom at the Fermi level.", "The resistivity times λ is 15.2 × 10⁻¹⁶ Ω m² in the ab plane and 26.8 along c, with a harmonic mean of 17.7."]}, "run_times": {"this_property": ["r²SCAN single point with band energies, 5 runs (4 atoms, 675 k-points): from 14 s (bands at 111 k-points) to 26 s (bands at 638 k-points) on 4 vCPUs (AMD EPYC), summing to 1.7 min.", "BoltzTraP2, band interpolation and Boltzmann transport, 3 runs (4 atoms, 3 bands): from 5 s (111 irreducible k-points) to 7 s (638 irreducible k-points) on 4 vCPUs (AMD EPYC), summing to 17 s.", "Together these used 7.9 vCPU-minutes."]}}